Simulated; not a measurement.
{"material": "amorphous Zr₀.₉Si₀.₁O₂ on GaN", "family": "amorphous insulators on GaN and silicon carbide", "design": {"channel": "GaN", "host": "Zr", "guest": "Si", "share": 0.1, "nitrogen": 0}, "what": "one cell of amorphous Zr₀.₉Si₀.₁O₂", "formula": "Zr30O66Si3", "method": "Quenched from the melt with the learned potential PET-MAD, which also gave the vibrations, and relaxed with its cell in r²SCAN (our DFT code). The gap with vibrations is from one snapshot, so its difference from the gap at rest is noisy. A gap is at Γ. It passes over one filled level for every 20 anions, and up to as many empty ones that are spread over fewer than ten atoms. The optical permittivity is from r²SCAN in VASP.", "check_against_measurements": {"summary": "Barriers for holes were compared with 18 photoemission values from three groups, mostly of simple oxides on GaN. A change of insulator within one group's values was 0.63 eV off, against 1.03 eV for predicting no change, but among the metal oxides alone it was hardly better than predicting no change. Barriers for electrons failed the same check (1.6 eV off, no better than no change), and oxynitrides, the interface's own dipole and the other properties are unchecked.", "properties": {"barrier for holes": {"bar": "missed, with an error in a change of 0.63 eV, where 0.5 was allowed and predicting no change gives 1.03", "least_change_taken_as_resolved": "0.65 eV"}}, "failed": {"barrier for electrons": "an error in a change of 1.63 eV, against a bar of 0.50 and 1.60 for predicting no change"}}, "known_limit": "Against 12 measured cases on GaN and SiC, ten of this method's conduction edges were within about 0.8 eV, as often high as low. MgO's was about 3 eV too low, and that of an oxide of Al and Ti 1.5 eV too high. So a change in the barrier for electrons between insulators was no better than predicting none.", "caveats": ["By our own rule, a cell is partly crystallised if its cations' strongest Bragg peak is over half a perfect crystal's. Glassy ones have 0.15 to 0.4 of it, and some lie between.", "The hybrid's gaps of these glasses can miss those of real films by about 2 eV either way. Silica's is 9.9 eV against a measured 8.9 (Afanas'ev and Stesmans, 2000), and MgO's barriers on GaN are 2.3 eV for holes and 0.1 for electrons, against a measured 1.2 and 2.8 (Supardan and colleagues, 2019)."], "quench_ps": 14.1, "partly_crystallised": false, "density_g_cm3": 4.902, "optical_permittivity_zz": 4.198, "gap_ev": {"r2scan": 4.511, "hse06": 5.616, "dielectric_dependent_pbe0": 6.271, "dielectric_dependent_pbe0_with_vibrations": 5.688}, "cations": {"Si": {"anions_around": 4.0, "median_bond_angstrom": 1.631}, "Zr": {"anions_around": 6.367, "median_bond_angstrom": 2.123}}, "largest_force_left_ev_angstrom": 0.02, "structure_from_learned_potential": {"lattice_angstrom": [[10.974, 0.0, 0.0], [0.0, 10.974, 0.0], [0.0, 0.0, 10.974]], "sites_fractional": [["O", 0.3351, 0.5805, 0.4027], ["Zr", 0.2224, 0.2546, 0.2984], ["Zr", 0.8058, 0.18, 0.0935], ["Zr", 0.808, 0.5151, 0.3624], ["O", 0.5025, 0.9579, 0.9081], ["O", 0.8141, 0.137, 0.8963], ["O", 0.877, 0.7738, 0.5748], ["Zr", 0.1429, 0.1802, 0.0272], ["Zr", 0.301, 0.4498, 0.5223], ["Zr", 0.5531, 0.6156, 0.6722], ["O", 0.1014, 0.3384, 0.9239], ["O", 0.4523, 0.2104, 0.5791], ["Zr", 0.3461, 0.1497, 0.735], ["Zr", 0.4667, 0.1344, 0.0104], ["O", 0.2152, 0.8913, 0.7633], ["O", 0.2249, 0.1065, 0.1778], ["O", 0.9891, 0.1063, 0.105], ["O", 0.0046, 0.7328, 0.7857], ["Zr", 0.5787, 0.326, 0.6817], ["O", 0.0563, 0.1151, 0.8689], ["Zr", 0.3857, 0.8214, 0.8202], ["Si", 0.6859, 0.472, 0.8843], ["O", 0.4058, 0.962, 0.6697], ["O", 0.2435, 0.7815, 0.9808], ["O", 0.4502, 0.2749, 0.1185], ["O", 0.8498, 0.3427, 0.4336], ["O", 0.4644, 0.4563, 0.5987], ["O", 0.2983, 0.133, 0.9206], ["O", 0.1754, 0.5365, 0.6273], ["Zr", 0.5482, 0.8575, 0.0781], ["O", 0.7569, 0.3623, 0.8063], ["O", 0.5555, 0.4756, 0.8132], ["Zr", 0.3084, 0.9484, 0.2728], ["O", 0.143, 0.7651, 0.5359], ["O", 0.6614, 0.4404, 0.0251], ["O", 0.6704, 0.0034, 0.6622], ["O", 0.7214, 0.296, 0.2251], ["Zr", 0.0206, 0.6651, 0.6137], ["O", 0.9808, 0.4507, 0.7564], ["O", 0.4481, 0.5411, 0.1705], ["O", 0.646, 0.0916, 0.0373], ["O", 0.141, 0.9933, 0.4144], ["Zr", 0.1763, 0.4499, 0.7909], ["O", 0.5774, 0.7956, 0.7231], ["O", 0.4363, 0.9969, 0.1399], ["O", 0.165, 0.5992, 0.1328], ["Zr", 0.0618, 0.1573, 0.5262], ["O", 0.0509, 0.1913, 0.3381], ["O", 0.6191, 0.5104, 0.3228], ["Si", 0.7565, 0.8246, 0.3281], ["O", 0.0222, 0.9839, 0.6353], ["O", 0.7135, 0.8531, 0.9742], ["Zr", 0.7557, 0.192, 0.3937], ["O", 0.8992, 0.3324, 0.0269], ["O", 0.7041, 0.9084, 0.444], ["O", 0.9289, 0.4946, 0.2336], ["O", 0.4745, 0.7269, 0.9712], ["O", 0.5455, 0.7084, 0.5031], ["O", 0.3813, 0.6745, 0.7217], ["Zr", 0.3357, 0.6233, 0.0519], ["O", 0.8879, 0.8688, 0.2774], ["O", 0.1795, 0.3134, 0.4745], ["O", 0.2814, 0.3238, 0.7196], ["O", 0.8156, 0.0875, 0.2501], ["O", 0.6411, 0.8122, 0.2326], ["Zr", 0.9987, 0.017, 0.275], ["Zr", 0.2299, 0.9172, 0.5631], ["Zr", 0.0456, 0.9379, 0.8136], ["Zr", 0.9373, 0.2709, 0.845], ["O", 0.7095, 0.2529, 0.5857], ["Zr", 0.0228, 0.4673, 0.0913], ["O", 0.3975, 0.3345, 0.3736], ["O", 0.5772, 0.1579, 0.3838], ["Zr", 0.8498, 0.4, 0.6168], ["O", 0.1387, 0.8844, 0.2114], ["Zr", 0.6907, 0.0016, 0.854], ["O", 0.1541, 0.3362, 0.1485], ["Zr", 0.5708, 0.3989, 0.1764], ["O", 0.216, 0.1046, 0.6167], ["O", 0.8474, 0.9108, 0.7879], ["Zr", 0.0943, 0.7658, 0.0815], ["O", 0.5173, 0.1982, 0.8183], ["O", 0.9562, 0.6355, 0.0218], ["O", 0.9846, 0.873, 0.9818], ["O", 0.9563, 0.2385, 0.6573], ["O", 0.7793, 0.6875, 0.3702], ["O", 0.3797, 0.8866, 0.4411], ["Zr", 0.5462, 0.8885, 0.5639], ["O", 0.6932, 0.4961, 0.6118], ["O", 0.3442, 0.1156, 0.3727], ["O", 0.2786, 0.5236, 0.9168], ["Zr", 0.4786, 0.6521, 0.3317], ["Zr", 0.8403, 0.9416, 0.5926], ["Si", 0.448, 0.2044, 0.4294], ["O", 0.9252, 0.5379, 0.5159], ["O", 0.3965, 0.7754, 0.2085], ["O", 0.8947, 0.0745, 0.4642], ["O", 0.7469, 0.6037, 0.8581], ["Zr", 0.8566, 0.7433, 0.9043]]}, "structure_after_r2scan": {"lattice_angstrom": [[10.519, 0.283, 0.452], [0.283, 11.458, -0.229], [0.452, -0.229, 10.929]], "sites_fractional": [["O", 0.3326, 0.5519, 0.4133], ["Zr", 0.2518, 0.2594, 0.2768], ["Zr", 0.799, 0.1504, 0.0845], ["Zr", 0.8134, 0.5156, 0.3491], ["O", 0.4858, 0.9534, 0.9253], ["O", 0.836, 0.094, 0.8822], ["O", 0.9077, 0.7846, 0.5437], ["Zr", 0.1157, 0.2043, 0.0328], ["Zr", 0.3103, 0.422, 0.5337], ["Zr", 0.5414, 0.6168, 0.6804], ["O", 0.0758, 0.3831, 0.9287], ["O", 0.4251, 0.2426, 0.5775], ["Zr", 0.3099, 0.1958, 0.7479], ["Zr", 0.4301, 0.1162, 0.0403], ["O", 0.1858, 0.9035, 0.7885], ["O", 0.2468, 0.1213, 0.1512], ["O", 0.0058, 0.0713, 0.0825], ["O", 0.0128, 0.6696, 0.7576], ["Zr", 0.5714, 0.3341, 0.6956], ["O", 0.0796, 0.1564, 0.8463], ["Zr", 0.3654, 0.8267, 0.8377], ["Si", 0.6784, 0.4731, 0.8967], ["O", 0.3957, 0.9377, 0.6836], ["O", 0.2381, 0.7857, 0.9941], ["O", 0.4269, 0.2708, 0.137], ["O", 0.8502, 0.3464, 0.4119], ["O", 0.4703, 0.462, 0.6087], ["O", 0.2891, 0.1603, 0.9304], ["O", 0.1799, 0.5376, 0.6174], ["Zr", 0.5509, 0.8419, 0.0844], ["O", 0.7486, 0.3588, 0.8098], ["O", 0.5479, 0.4884, 0.8266], ["Zr", 0.3151, 0.9421, 0.2986], ["O", 0.1792, 0.77, 0.5319], ["O", 0.6504, 0.426, 0.0321], ["O", 0.6693, 0.9911, 0.6641], ["O", 0.7013, 0.269, 0.2234], ["Zr", 0.0423, 0.6638, 0.5707], ["O", 0.9729, 0.4418, 0.742], ["O", 0.4346, 0.5356, 0.1749], ["O", 0.6304, 0.1027, 0.0163], ["O", 0.1474, 0.9909, 0.4225], ["Zr", 0.1391, 0.5099, 0.7975], ["O", 0.5771, 0.7861, 0.7258], ["O", 0.4514, 0.9858, 0.1658], ["O", 0.1554, 0.635, 0.1691], ["Zr", 0.0782, 0.1587, 0.5134], ["O", 0.0709, 0.1821, 0.3214], ["O", 0.6183, 0.5093, 0.3198], ["Si", 0.7756, 0.8161, 0.3128], ["O", 0.0228, 0.9972, 0.6444], ["O", 0.7126, 0.848, 0.9658], ["Zr", 0.7591, 0.1957, 0.3918], ["O", 0.9105, 0.273, 0.0257], ["O", 0.7194, 0.8953, 0.4377], ["O", 0.9098, 0.4869, 0.1941], ["O", 0.4777, 0.7221, 0.975], ["O", 0.5339, 0.7003, 0.5082], ["O", 0.3604, 0.6731, 0.754], ["Zr", 0.3356, 0.635, 0.0623], ["O", 0.914, 0.8557, 0.2479], ["O", 0.1854, 0.3072, 0.4631], ["O", 0.2533, 0.36, 0.7299], ["O", 0.8223, 0.0773, 0.2462], ["O", 0.6629, 0.811, 0.22], ["Zr", 0.0095, 0.0212, 0.2739], ["Zr", 0.224, 0.924, 0.5938], ["Zr", 0.0086, 0.9847, 0.8354], ["Zr", 0.9399, 0.2903, 0.8345], ["O", 0.7089, 0.2682, 0.5779], ["Zr", 0.0665, 0.497, 0.0893], ["O", 0.4284, 0.3227, 0.3662], ["O", 0.5874, 0.1291, 0.4132], ["Zr", 0.8569, 0.4034, 0.5977], ["O", 0.1558, 0.9025, 0.2065], ["Zr", 0.6815, 0.9842, 0.8531], ["O", 0.155, 0.3472, 0.1522], ["Zr", 0.5563, 0.3879, 0.1887], ["O", 0.226, 0.1117, 0.6149], ["O", 0.8525, 0.8868, 0.7728], ["Zr", 0.0702, 0.7845, 0.0991], ["O", 0.4936, 0.2125, 0.7985], ["O", 0.9792, 0.6416, 0.0069], ["O", 0.9776, 0.8601, 0.9646], ["O", 0.9547, 0.242, 0.6437], ["O", 0.8008, 0.6845, 0.3504], ["O", 0.3932, 0.898, 0.4533], ["Zr", 0.5486, 0.8752, 0.567], ["O", 0.7062, 0.5127, 0.6219], ["O", 0.3477, 0.12, 0.3689], ["O", 0.2369, 0.5362, 0.9539], ["Zr", 0.466, 0.6383, 0.3428], ["Zr", 0.8513, 0.9423, 0.5821], ["Si", 0.4517, 0.1963, 0.4339], ["O", 0.9431, 0.5315, 0.4915], ["O", 0.3997, 0.7676, 0.2233], ["O", 0.9011, 0.0757, 0.457], ["O", 0.7546, 0.5913, 0.8886], ["Zr", 0.8698, 0.7287, 0.8877]]}, "run_times": ["r²SCAN and HSE06 on the channel's crystal in our DFT code (4 atoms): 11 s on 16 vCPUs (Intel Xeon).", "melt, quench and vibrations of the glass with PET-MAD, 6 runs (99 atoms): 1,009 to 1,249 s each on 4 vCPUs (Intel Xeon).", "r²SCAN relaxation of the glass in our DFT code, 6 runs (99 atoms): 98 to 351 s each on 16 vCPUs (AMD EPYC, Intel Xeon).", "levels of the glass in our DFT code, once with HSE06 and twice with dielectric-dependent PBE0, 6 runs (99 atoms): 183 to 368 s each on 16 vCPUs (AMD EPYC).", "melt and quench of the insulator on the channel with PET-MAD, 10 runs (285 atoms): 648 to 1,609 s each on 16 vCPUs (AMD EPYC, Intel Xeon).", "r²SCAN relaxation of the stack in our DFT code, 10 runs (375 atoms): 331 to 1,126 s each on 16 vCPUs (AMD EPYC, Intel Xeon)."]}